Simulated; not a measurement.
{"formula": "KCuRhBr6", "space_group": "C2", "property": "Bader charges", "method": {"name": "r²SCAN+U+rVV10 (U = 3 eV on Cu), with Bader's analysis of the density", "program": "our DFT code", "known_error": "In our tests on over 100 crystals, our DFT code's and VASP's mean charges of an element differed by 0.01 e in the median, and by about 0.3 e at most, in perchlorates, where our DFT code's match a calculation with all the electrons."}, "notes": ["Sites are numbered by element in the order of the structure's list, and are given only where an element's atoms differ by 0.05 e or more.", "A Bader charge is not an oxidation state: in a salt it's usually smaller, and in an alloy it also counts how the atoms share the space.", "Our own script averages the atoms' charges, and gives any maximum of the density on a bond between two like atoms of a non-metal or metalloid to those atoms.", "The remaining notes are on the crystal's structure and ground state.", "In our tests on five chlorides and bromides, the gap in r²SCAN with a U was up to 1.5 eV too narrow.", "r²SCAN+U+rVV10 can choose the wrong magnetic order, or give one to a crystal that really has none.", "Where Cu is beyond divalent, the gap and the moments can be false: r²SCAN with a U gave both to LaCuO₃, whose films are paramagnetic metals (Wang et al., arXiv:2504.07369, 2025).", "With a U, an order of the d orbitals can distort a crystal far more than it really does."], "caution": "The crystal's structure or ground state is in some doubt; see the notes after the results.", "structure": {"cell": {"a": 6.705, "b": 11.036, "c": 7.154, "beta": 92.29}, "sites": [["K", "2a", 0, 0, 0], ["Cu", "2b", 0, 0.6803, 0.5], ["Rh", "2b", 0, 0.3466, 0.5], ["Br", "4c", 0.1306, 0.5153, 0.7032], ["Br", "4c", 0.1641, 0.1988, 0.7162], ["Br", "4c", 0.1922, 0.8355, 0.6812]], "relaxed_in": "r²SCAN+U+rVV10 (U = 3 eV on Cu)", "starting_structure": "a calculated one from the Alexandria database"}, "values": {"mean_charges_e": {"K": 0.85, "Cu": 0.84, "Rh": 0.75, "Br": -0.41}, "charges_of_unlike_sites_e": {"Br1": -0.39, "Br2": -0.45, "Br3": -0.38}, "mean_basin_volumes_Å3": {"K": 22.2, "Cu": 11.6, "Rh": 14.5, "Br": 35.0}}, "ground_state": {"method": "r²SCAN+U+rVV10", "program": "our DFT code", "energy_above_hull_meV_per_atom": 59, "magnetic_order": "ferromagnetic", "kind_of_order_is_decided_in_this_method": false}, "notes_on_the_results": {"notes": ["The basins leave out 2% of the cell, where the density is under 0.001 electrons per bohr³.", "The remaining notes are on the crystal's structure and ground state.", "The crystal's relaxation began in space group P312 with 9 atoms in the primitive cell, and didn't keep that symmetry.", "The magnetic order is undecided, since the lowest states are too close to rank with confidence.", "The gap depends on the order: in r²SCAN+U+rVV10 and on the same k-points, another state, with opposed spins and no net moment, has a gap that is 0.08 eV wider."]}, "run_times": {"this_property": ["Our DFT code, r²SCAN+U+rVV10 single point with Bader charges (9 atoms, 192 k-points, spin-polarised): 2.5 min on 16 vCPUs (Intel Xeon)."]}}